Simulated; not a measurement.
{"property": "capture of carriers at a defect's level", "host": "germanium", "formula": "Ge", "space_group": "Fd-3m", "defect": "P on a site of Ge next to P on a site of Ge", "symbol": "P_Ge–P_Ge", "level": "(+1/0)", "series": ["Capture at the levels of P_Ge–P_Ge in germanium", "Capture at the (+1/0) level of P_Ge in germanium, alone and with a neighbouring defect"], "method": "Every value is calculated by DFT, and not measured, in our plane-wave PAW DFT code. Each is under its method's name: the screened hybrid HSE06; DD-r²SCAN, which is r²SCAN with a share of 1/ε∞ = 0.065 of unscreened exact exchange; the middle-range hybrid HISS; or plain r²SCAN, whose gap is too narrow. The cell has 216 sites, on the measured lattice (at 298 K, doi:10.1107/S0021889875010965), with a shifted 2×2×2 k-mesh and smooth cutoffs centred on 360 eV (HSE06 and HISS) and 390 eV (DD-r²SCAN and r²SCAN). The defect's runs and the band edges take large frozen cores for Ge. Each charge's start came from a search of many sites, shapes and spins in r²SCAN and HSE06, on an earlier build. HSE06 relaxed those starts. To find two states that a downhill path joins, one charge's structure is then given the other charge and relaxed. Each method relaxed both states at those spins, and followed each along the line through the minima, with closed shells kept unpolarised. Lower electronic states were searched for at both minima's structures, and not at the other points. The points take a looser SCF tolerance than the default, which moved a test's energy by under 0.2 meV. Where the carrier leaves its orbital on the defect, the difference of the two curves is extended as a straight line. Levels have Kumagai and Oba's correction (Phys. Rev. B 89, 195205), and count from that method's own band edges. Cross-sections follow Alkauskas, Yan and Van de Walle (Phys. Rev. B 90, 075202), on each method's anharmonic curves. All take HSE06's electron–phonon coupling with the bands within 26 meV of the edge, uncorrected for the cell's charge, and a point charge's Sommerfeld factor at HSE06's harmonic mean mass. That analysis is by our own code. There is no spin–orbit coupling, dispersion term, vibrational entropy or narrowing of the gap by vibrations.", "lab_check": {"result": "This kind missed most of the marks that were set before it was compared with measurements. Only its levels passed. The figures are HSE06's, mostly for Si, Ge and GaN, and no gate oxide or silicon nitride was checked.", "levels": "Passed in HSE06 and DD-r²SCAN, and missed in the other two. 55 of 57 were found, and missed by 0.13 eV on average (10% of the gap), and by up to 0.67. DD-r²SCAN's missed by 0.13, HISS's by 0.18 and r²SCAN's by 0.28. Differences within a host missed by 0.14 eV, which is 90% of their mean size, though those over 0.2 eV had the right sign in 93% of pairs. The only three in oxides (Ga₂O₃ and ZnO) were all about 0.4 eV too shallow (34 to 71% of their depth). HSE06's gaps of GaN and AlN are 8% too narrow, and the other hybrids' 5 to 16% too wide. Oxides' gaps may be further off.", "relaxation_energies": "Missed. 20 were too large by 0.17 eV on average (53% of the measured mean), as an offset and not a factor, and the other hybrids' were larger still. In GaN about 0.07 eV of that comes from how the measured ones are defined. Changes within a host were good to 28%, and those over 0.1 eV had the right sign in 96% of pairs. Ten phonon energies were 37% too low, largely as they leave out the ions beyond the cell.", "light": "Missed. All 16 energies were too low, by 0.45 eV on average (17%; DD-r²SCAN's missed by 12% and HISS's by 11%) and by up to 1.3 in ZnO, though changes over 0.2 eV within a host all had the right sign. Ten widths in GaN were within 11% on average, but their order was unreliable.", "cross_sections": "Missed badly. 30 of 44 got a value. The 16 that release under three times their relaxation energy were off by a median factor of 10, and by up to 10⁵. The other 14 were off by a median factor of about 6,000, and by up to 10¹⁰ or more, nearly all too low, as were all 7 at attractive centres.", "barriers": "Missed. The cross-sections' own had a value for only 11, which missed by 0.02 eV on average, or as much as their size. Of the 16 classical barriers on the curves, 8 were under 0.1 eV, and the rest were 0.12 to 2.3 eV. So a high barrier or a small cross-section here doesn't show that the real capture is slow."}, "known_error": "A random sample, of 69 levels of 25 defects, was repeated in HSE06 in a cell about twice as large, at one k-point. In gaps over 2 eV the levels moved by 0.3% of the gap on average, the relaxation energies by 1.5% of their mean and the barriers by 5% of theirs. In narrower gaps those were 1.3%, 7% and 27%, the last mostly in a few cases. Cross-sections typically moved under twofold, but at worst by over 10⁵ (in Ge). By the later, fuller set of those repeats, about one in nine distances between the minima, and one in seven Huang–Rhys factors, moved by 10% or more. Searching 26 crossings in all coordinates changed their barriers by about 20% of their mean, and lowered 5 by over 0.1 eV. In a small cell, VASP's HSE06 repeated 172 sums of the two relaxation energies to 0.3% of their mean in the wider gaps, and to 0.5% in the narrower. In one more it ended in another electronic state, and was 55% higher. A barrier that rests on an extended curve is rough. Searching 61 defects again, with three times the random moves, found a lower state at 7 of their 183 stable charges (4%).", "definitions": "Q is the mass-weighted distance along the straight line from the higher charge's minimum (x = 0) to the lower's (x = 1). A charge's relaxation energy is its energy at the other's structure above its own minimum. Its phonon energy is from the cell's curvature along Q about that minimum, and its Huang–Rhys factor counts the phonons in its relaxation. A barrier on the curves is the least classical energy at which the two states meet, with the carrier at its band's edge. Tunnelling or a crossing off the line can make a real activation energy far lower, and a repulsive centre's field adds to it. Marcus's is (released − λ)²/4λ, for the mean relaxation energy λ, where the two are within twofold. A capture is inverted if it releases more than the final charge's relaxation energy. Light's energies are vertical ones, between the level and that band's edge. They're given where they lie in the gap and both charges keep the carrier on the defect, and don't show that it glows. A width is at half height, for a Gaussian. It takes one vibration along the line for all those in the cell, and so is narrower than they would give wherever soft and stiff ones both take part. A cross-section is for direct capture by many phonons alone, into one final structure, and is the coefficient over √(3kT/m), with the density-of-states mass. It leaves out capture through excited or hydrogen-like states, other vibrations, Auger capture and light, so a real one can be far larger. The carrier is taken to be in its band, though many oxides trap holes by themselves. A host's atom between the sites, with an empty site beside it, has sometimes just swung aside by about 1 Å, with its bonds whole. A small v is a vacancy.", "notes_with_values_in_HSE06_unless_they_name_another_method": ["Some of these results are doubtful; see the notes after them."], "band_gap_eV": {"HSE06": 0.79, "DD-r²SCAN": 0.7, "HISS": 1.06, "r²SCAN": 0.45}, "level_above_valence_band_eV": {"HSE06": 0.35, "DD-r²SCAN": 0.34, "HISS": 0.49, "r²SCAN": 0.21}, "distance_between_the_minima_u½Å": {"HSE06": 2.67, "DD-r²SCAN": 2.48, "HISS": 2.6, "r²SCAN": 2.34}, "longest_move_of_an_atom_Å": {"HSE06": 0.13, "DD-r²SCAN": 0.12, "HISS": 0.14, "r²SCAN": 0.11}, "states": [{"charge": 1, "net_spin_μB": 1, "structure_in_HSE06": "One P lies on a 4-fold site of Ge, with 3 Ge at 2.37 Å and 1 P at 2.70 Å. One P lies on a 4-fold site of Ge, with 3 Ge at 2.37 Å and 1 P at 2.70 Å. Those two atoms are 2.70 Å apart.", "relaxation_energy_eV": {"HSE06": 0.18, "DD-r²SCAN": 0.16, "HISS": 0.2, "r²SCAN": 0.13}, "phonon_energy_meV": {"HSE06": 14, "DD-r²SCAN": 15, "HISS": 16, "r²SCAN": 14}, "Huang_Rhys_factor": {"HSE06": 12.0, "DD-r²SCAN": 11.0, "HISS": 13.0, "r²SCAN": 9.1}}, {"charge": 0, "net_spin_μB": 0, "structure_in_HSE06": "One P lies on a 4-fold site of Ge, with 3 Ge at 2.33 Å and 1 P at 2.96 Å. One P lies on a 4-fold site of Ge, with 3 Ge at 2.33 Å and 1 P at 2.96 Å. Those two atoms are 2.96 Å apart.", "relaxation_energy_eV": {"HSE06": 0.18, "DD-r²SCAN": 0.15, "HISS": 0.22, "r²SCAN": 0.11}, "phonon_energy_meV": {"HSE06": 15, "DD-r²SCAN": 15, "HISS": 17, "r²SCAN": 14}, "Huang_Rhys_factor": {"HSE06": 12.0, "DD-r²SCAN": 9.9, "HISS": 13.0, "r²SCAN": 7.7}}], "electron_capture": {"reaction": "P_Ge–P_Ge(+1) + e⁻ → P_Ge–P_Ge(0)", "centre": "attractive", "energy_released_eV": {"HSE06": 0.44, "DD-r²SCAN": 0.37, "HISS": 0.57, "r²SCAN": 0.24}, "barrier_rests_on_an_extended_curve_in": "HSE06, DD-r²SCAN, HISS and r²SCAN", "barrier_on_the_curves_eV": {"HSE06": 0.1, "DD-r²SCAN": 0.1, "HISS": 0.14, "r²SCAN": 0.06}, "Marcus's_barrier_eV": {"HSE06": 0.1, "DD-r²SCAN": 0.08, "HISS": 0.16, "r²SCAN": 0.03}, "emitted_light_eV": {"HSE06": 0.26, "DD-r²SCAN": 0.22, "HISS": 0.35, "r²SCAN": 0.13}, "its_width_at_0_K_eV": {"HSE06": 0.11, "DD-r²SCAN": 0.1, "HISS": 0.14, "r²SCAN": 0.07}, "absorbed_light_that_frees_the_carrier_eV": {"HSE06": 0.61, "DD-r²SCAN": 0.52, "HISS": 0.77, "r²SCAN": 0.37}, "doubts_on_the_cross_section": "An attractive centre often captures much faster through its hydrogen-like states.", "direct_multiphonon_cross_section_at_300_K_cm²": {"HSE06": 6.9e-15, "DD-r²SCAN": 8.3e-15, "HISS": 1.5e-15, "r²SCAN": 3.3e-14}, "its_range_among_the_hybrids_in_decades": 0.7, "in_HSE06": {"coupling_eV_per_u½Å": 0.02, "coupling_taken_at": "P_Ge–P_Ge(0)", "Sommerfeld_factor_at_300_K": 3.8, "coefficient_at_300_K_cm³_per_s": 1.7e-07, "cross_section_cm²": {"150 K": 1.2e-15, "450 K": 1.2e-14}, "its_activation_energy_near_300_K_eV": 0.05}}, "hole_capture": {"reaction": "P_Ge–P_Ge(0) + h⁺ → P_Ge–P_Ge(+1)", "centre": "neutral", "energy_released_eV": {"HSE06": 0.35, "DD-r²SCAN": 0.34, "HISS": 0.49, "r²SCAN": 0.21}, "barrier_rests_on_an_extended_curve_in": "r²SCAN", "barrier_on_the_curves_eV": {"HSE06": 0.06, "DD-r²SCAN": 0.06, "HISS": 0.14, "r²SCAN": 0.01}, "Marcus's_barrier_eV": {"HSE06": 0.04, "DD-r²SCAN": 0.06, "HISS": 0.09, "r²SCAN": 0.02}, "emitted_light_eV": {"HSE06": 0.18, "DD-r²SCAN": 0.18, "HISS": 0.29, "r²SCAN": 0.08}, "its_width_at_0_K_eV": {"HSE06": 0.11, "DD-r²SCAN": 0.11, "HISS": 0.13}, "absorbed_light_that_frees_the_carrier_eV": {"HSE06": 0.53, "DD-r²SCAN": 0.48, "HISS": 0.71, "r²SCAN": 0.32}, "doubts_on_the_cross_section": "The coupling along the line is very weak, as it is where symmetry forbids it, so other vibrations, or a band just past the edge, may carry the capture. With the coupling at P_Ge–P_Ge(0) instead, HSE06 gives 5.2e-19 cm².", "direct_multiphonon_cross_section_at_300_K_cm²": {"HSE06": 2.2e-21, "DD-r²SCAN": 1.7e-21, "HISS": 1.6e-22, "r²SCAN": 5.9e-21}, "its_range_among_the_hybrids_in_decades": 1.1, "in_HSE06": {"coupling_eV_per_u½Å": 0.0, "coupling_taken_at": "P_Ge–P_Ge(+1)", "Sommerfeld_factor_at_300_K": 1.0, "coefficient_at_300_K_cm³_per_s": 4.2e-14, "cross_section_cm²": {"150 K": 9.5e-22, "450 K": 2.9e-21}, "its_activation_energy_near_300_K_eV": 0.02}}, "agreement_between_methods": {"the_level_lies": {"in the gap's lower half": "HSE06, DD-r²SCAN, HISS and r²SCAN"}, "the_lower_barrier_on_the_curves_is": {"neither, within 0.05 eV or both too high": "HSE06, DD-r²SCAN, HISS and r²SCAN"}, "the_electron's_capture_is": {"inverted": "HSE06, DD-r²SCAN, HISS and r²SCAN"}, "the_hole's_capture_is": {"inverted": "HSE06, DD-r²SCAN, HISS and r²SCAN"}, "range_of_λ_among_the_hybrids_as_percent_of_its_mean": 33}, "atoms_in_HSE06": {"orbital_that_takes_the_carrier": "By Löwdin's projections at x = 0.5 and one k-point, which can make like atoms differ, it has 27% on P1 (mostly p) and 27% on P2 (mostly p), and 10% on the half of the atoms that is furthest from the defect.", "bonds_and_near_distances_that_change_most_Å_from_+1_to_0": ["P1–P2 2.70 → 2.96", "Ge3–P2 2.375 → 2.328", "Ge6–P1 2.375 → 2.328", "Ge1–P1 2.375 → 2.328", "Ge2–P2 2.375 → 2.328", "Ge5–P2 2.375 → 2.328", "Ge4–P1 2.375 → 2.328"], "columns": "atom | place at x = 0, in Å from the defect's middle | move to x = 1, in Å | moments at x = 0 and 1, in μB", "nearest_atoms": ["P1 | 0.78 -0.78 -0.78 | 0.07 -0.07 -0.07 | 0.28 0.00", "P2 | -0.78 0.78 0.78 | -0.07 0.07 0.07 | 0.28 0.00", "Ge1 | -0.63 -2.13 -2.13 | 0.06 -0.03 -0.03 | 0.03 0.00", "Ge2 | -2.13 -0.63 2.13 | -0.03 0.06 0.03 | 0.03 0.00", "Ge3 | 0.63 2.13 2.13 | -0.06 0.03 0.03 | 0.03 0.00", "Ge4 | 2.13 -2.13 0.63 | 0.03 -0.03 -0.06 | 0.03 0.00", "Ge5 | -2.13 2.13 -0.63 | -0.03 0.03 0.06 | 0.03 0.00", "Ge6 | 2.13 0.63 -2.13 | 0.03 -0.06 -0.03 | 0.03 0.00"]}, "curves_in_HSE06": {"columns": "x | Q in u½Å | the cell's energy in eV above its own minimum, of P_Ge–P_Ge(+1) | of P_Ge–P_Ge(0). Brackets mark a point that the curve leaves out, as one charge's electrons are changing their state there or before it, and a dash one that wasn't obtained.", "points": ["-4.30 | -11.48 | (6.341) | –", "-1.96 | -5.23 | (0.383) | (0.716)", "-0.89 | -2.38 | 0.131 | (0.490)", "0.00 | 0.00 | 0.000 | 0.179", "0.25 | 0.67 | 0.011 | 0.104", "0.50 | 1.34 | 0.044 | 0.047", "0.75 | 2.00 | 0.099 | 0.012", "1.00 | 2.67 | 0.175 | 0.000", "1.86 | 4.97 | 0.594 | 0.145", "2.74 | 7.33 | (1.177) | 0.600", "3.67 | 9.79 | – | 1.396", "4.65 | 12.41 | – | 2.597"]}, "host_crystal": {"primitive_cell_Å": ["0.0000 2.8289 -2.8289", "-2.8285 -2.8288 0.0000", "0.0000 2.8289 2.8289"], "supercell_matrix": [[3, 6, 3], [3, 0, 3], [3, 0, -3]], "nearest_image_Å": 17, "means_over_directions_in_HSE06": {"optical_permittivity": 15.36, "static_permittivity": 15.4}, "masses_of_one_band_and_valley_in_HSE06": {"electron": {"density_of_states": 0.21, "harmonic_mean": 0.12}, "hole": {"density_of_states": 0.39, "harmonic_mean": 0.077}}}, "notes_on_the_results": {"notes_with_values_in_HSE06_unless_they_name_another_method": ["In the search for starts this pair at +1 lay above its separated parts at every Fermi level, so there it isn't bound, and would last only while they can't move."]}, "run_times": ["HSE06 relaxation and search for lower electronic states in our DFT code, 3 runs (216 atoms): 36 to 44 s each on one H100.", "HSE06 in our DFT code: both charges' relaxations, the points of both curves, and the searches for lower electronic states (216 atoms): 338 s on one H100.", "HSE06 relaxation of the perfect supercell, and band edges in the primitive cell, in our DFT code (216 atoms): 15 s on one H100.", "HSE06 electron–phonon couplings with the band edges in our DFT code (216 atoms): 272 s on one H100.", "DD-r²SCAN in our DFT code: both charges' relaxations, the points of both curves, and the searches for lower electronic states (216 atoms): 496 s on one H100.", "DD-r²SCAN relaxation of the perfect supercell, and band edges in the primitive cell, in our DFT code (216 atoms): 21 s on one H200.", "HISS in our DFT code: both charges' relaxations, the points of both curves, and the searches for lower electronic states (216 atoms): 362 s on one H100.", "HISS relaxation of the perfect supercell, and band edges in the primitive cell, in our DFT code (216 atoms): 36 s on one H200.", "r²SCAN in our DFT code: both charges' relaxations, the points of both curves, and the searches for lower electronic states (216 atoms): 3,659 s on 32 vCPUs (AMD EPYC 9755).", "r²SCAN relaxation of the perfect supercell, and band edges in the primitive cell, in our DFT code (216 atoms): 46 s on 32 vCPUs (AMD EPYC)."]}